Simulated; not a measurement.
{"formula": "LuNiAl2", "space_group": "Cmcm", "property": "Raman spectrum", "method": {"name": "harmonic modes at Γ, from force constants by perturbation theory in r²SCAN", "program": "The DFT code, with our own scripts for the modes and their symmetries", "known_error": "In our tests on 8 metals, half of 23 measured Raman lines were met within 2.1%, but three were 13 to 15% off."}, "notes": ["The lines' areas aren't calculated.", "The k-points can move a metal's low modes far: in our tests a denser mesh raised one by half in one metal, and made a large imaginary one real in another."], "caution": "Some of these results are doubtful; see the notes after them.", "values": {"lines_allowed_by_symmetry": 12, "strongest_line_cm-1": null, "strongest_line_percent_of_area": null, "strongest_line_efficiency_1e-9_per_cm_per_sr": null, "total_efficiency_1e-9_per_cm_per_sr": null, "lines": [{"frequency_cm-1": 100, "symmetry": "B1g", "kinetic_energy_and_motion": "Lu 99%"}, {"frequency_cm-1": 100, "symmetry": "Ag", "kinetic_energy_and_motion": "Lu 91%"}, {"frequency_cm-1": 107, "symmetry": "B3g", "kinetic_energy_and_motion": "Lu 96%"}, {"frequency_cm-1": 178, "symmetry": "B1g", "kinetic_energy_and_motion": "Ni 86%"}, {"frequency_cm-1": 180, "symmetry": "Ag", "kinetic_energy_and_motion": "Ni 94%"}, {"frequency_cm-1": 199, "symmetry": "B3g", "kinetic_energy_and_motion": "Ni 71%, Al 28%"}, {"frequency_cm-1": 267, "symmetry": "Ag", "kinetic_energy_and_motion": "Al 94%"}, {"frequency_cm-1": 267, "symmetry": "B3g", "kinetic_energy_and_motion": "Al 84%"}, {"frequency_cm-1": 292, "symmetry": "B3g", "kinetic_energy_and_motion": "Al 86%"}, {"frequency_cm-1": 305, "symmetry": "B2g", "kinetic_energy_and_motion": "Al 100%"}, {"frequency_cm-1": 324, "symmetry": "B1g", "kinetic_energy_and_motion": "Al 86%"}, {"frequency_cm-1": 370, "symmetry": "Ag", "kinetic_energy_and_motion": "Al 98%"}], "optical_modes_by_where_symmetry_allows_them": {"Raman": "4Ag + 3B1g + B2g + 4B3g", "infrared": "3B1u + 3B2u + 2B3u", "neither Raman nor infrared": "Au"}}, "structure": {"cell": {"a": 4.014, "b": 9.84, "c": 6.779}, "sites": [["Lu", "4c", 0, 0.0634, 0.25], ["Ni", "4c", 0, 0.786, 0.25], ["Al", "8f", 0, 0.3467, 0.0536]], "relaxed_in": "r²SCAN", "starting_structure": "a calculated one from the Materials Project"}, "ground_state": {"method": "r²SCAN", "program": "dft", "energy_above_hull_meV_per_atom": 0, "magnetic_order": "none"}, "notes_on_the_results": {"notes": ["In r²SCAN the crystal has no gap, so any laser would be in resonance.", "A separate calculation of its harmonic spectrum, by frozen waves, found no imaginary mode at its own wavevectors."]}, "run_times": {"this_property": ["r²SCAN DFPT Γ-point phonons with their ground state (8 atoms, 750 k-points): 16 min on 16 vCPUs (Intel Xeon)."]}}